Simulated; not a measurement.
{"formula": "Rb2PbIn2O6", "space_group": "C2/m", "property": "electric field gradients and quadrupole couplings", "method": {"name": "r²SCAN", "program": "dft", "known_error": "In our tests on 74 crystals, 83 quadrupole couplings of various elements lay typically 10% from the measured ones, and within 25% four times in five, though small ones can be far off."}, "notes": ["The gradients are for atoms at rest. Vzz is the tensor's principal value of largest size. A coupling is the size of eQVzz/h, for the isotope's tabulated quadrupole moment Q (Stone, IAEA, INDC(NDS)-0833, 2021). A site's number counts its element's sites in the structure's order.", "Spin–orbit coupling is left out, which can move the gradients at and beside Pb and In. In our tests it moved some heavy elements' by next to nothing, and Bi's in Bi₂Se₃ by over half.", "We haven't compared a gradient at Pb with measurement, so the known error doesn't cover it.", "The remaining notes are on the crystal's structure and ground state.", "The gap of an oxide of Zn, Cd, In or tetravalent Sn in r²SCAN is often half the real one."], "caution": "Some of these results are doubtful; see the notes after them.", "structure": {"cell": {"a": 5.737, "b": 9.922, "c": 6.868, "beta": 106.54}, "sites": [["Rb", "4g", 0, 0.1682, 0], ["Pb", "2c", 0, 0, 0.5], ["In", "4h", 0, 0.3345, 0.5], ["O", "4i", 0.2734, 0, 0.3314], ["O", "8j", 0.2226, 0.168, 0.6691]], "relaxed_in": "r²SCAN", "starting_structure": "a guess, made by putting other elements into another crystal's structure, and relaxing or resizing it with learned potentials"}, "values": {"sites": {"Rb": {"Vzz_1e21_V_per_m2": -10.4, "asymmetry": 0.03, "isotope": "87Rb", "quadrupole_coupling_size_MHz": 33.5, "highest_NQR_line_MHz": 16.7}, "Pb": {"Vzz_1e21_V_per_m2": 16.7, "asymmetry": 0.09}, "In": {"Vzz_1e21_V_per_m2": 7.27, "asymmetry": 0.09, "Vzz_axis": "at 62° to its shortest bond (to O)", "isotope": "115In", "quadrupole_coupling_size_MHz": 136, "highest_NQR_line_MHz": 22.6}, "O1": {"Vzz_1e21_V_per_m2": 4.83, "asymmetry": 0.79, "isotope": "17O", "quadrupole_coupling_size_MHz": 2.99, "highest_NQR_line_MHz": 0.82}, "O2": {"Vzz_1e21_V_per_m2": 4.54, "asymmetry": 0.99, "isotope": "17O", "quadrupole_coupling_size_MHz": 2.81, "highest_NQR_line_MHz": 0.745}}}, "ground_state": {"method": "r²SCAN", "program": "dft", "energy_above_hull_meV_per_atom": 0, "magnetic_order": "none"}, "notes_on_the_results": {"notes": ["By Löwdin's projections, In's p orbital along the axis of Vzz holds 0.41 electrons, and the two across it 0.41 each on average. These counts move charge from anions to cations, so they compare only between sites with like neighbours, and to about 0.03 electron. In our tests an imbalance of under 0.2 electron followed the gradient poorly.", "Where the asymmetry is near 1, Vzz's sign and axis say little."]}, "run_times": {"this_property": ["r²SCAN single point with electric field gradients (11 atoms, 192 k-points): 28 s on 4 vCPUs (Intel Xeon).", "r²SCAN single point (11 atoms, 192 k-points): 36 s on 4 vCPUs (Intel Xeon).", "Together these used 4.3 vCPU-minutes."]}}